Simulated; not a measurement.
{"formula": "Ca2Pd4GaSb3", "space_group": "P-4m2", "property": "orbital make-up of the electronic states", "method": {"name": "r²SCAN, with Löwdin's projections of the states", "program": "our DFT code", "known_error": "In our tests on 61 crystals, our DFT code and VASP agreed within 0.05 eV on a centre and 1 point on a share nine times in ten, but another choice of orbitals often changes a share by 10 to 60% of itself, and typically moves a centre by 0.1 eV, or by 0.3 for an early metal's d and 0.7 for a metal's p."}, "notes": ["Our DFT code projects the states on free atoms' orbitals, made orthogonal by Löwdin's method, and our own script averages over energy, so counts and shares are approximate.", "A shell's centre is the mean energy of the middle 80% of its filled states, over all its element's atoms, and its marks are the means around their 10% and 90% points. Its count includes its share of the bonds, so a formally empty shell has one too.", "Energies are from the Fermi level, and states are counted down to −12 eV, or −17 for Ga 4s, Ga 4p, Sb 5s and Sb 5p. A shell may have gaps between its marks, so its centre is a mean and needn't be a level. Weight in a distant band can pull a mark far out, and the centre too.", "Densities of states are of both spins, and are converged to about 5%, except beside narrow peaks and in dips. Those at the Fermi level are averaged over about 0.1 eV, so beside a steep edge they take in its tail.", "The rest of the states lies in shells that aren't named, such as most elements' outer s, or in no orbital, as between the atoms. Most metals' empty p shells aren't projected on, so their neighbours' counts and shares take in part of that weight.", "The empty d shell of Ca is projected on for the shares, and not for the counts.", "The d shell of Ca is wide enough to take in part of the neighbours' states, so its weight at the Fermi level can be too high.", "These states are calculated without spin–orbit coupling, which would split Sb 5p."], "values": {"filled_shells": {"Pd 4d": {"electrons_per_atom": 9.4, "centre_eV": -3.46, "lower_mark_eV": -5.0, "upper_mark_eV": -1.8}, "Ga 4s": {"electrons_per_atom": 1.4, "centre_eV": -6.32, "lower_mark_eV": -8.7, "upper_mark_eV": -1.4}, "Ga 4p": {"electrons_per_atom": 2.3, "centre_eV": -3.08, "lower_mark_eV": null, "upper_mark_eV": -0.4}, "Sb 5s": {"electrons_per_atom": 1.6, "centre_eV": -9.95, "lower_mark_eV": -11.0, "upper_mark_eV": -4.0}, "Sb 5p": {"electrons_per_atom": 3.7, "centre_eV": -3.44, "lower_mark_eV": -5.6, "upper_mark_eV": -0.6}}, "states_at_the_fermi_level_per_eV_per_atom": 0.48, "mean_states_per_eV_per_atom_in_ranges_from_the_fermi_level": {"−1.5 to 0 eV": 0.51, "−0.3 to 0 eV": 0.49, "0 to 0.3 eV": 0.45, "0 to 1.5 eV": 0.35}, "shares_at_the_fermi_level_percent": {"Sb 5p": 34, "Pd 4d": 27, "Ca 3d": 15, "Ga 4p": 9, "Sb 5s": 4, "Ga 4s": 3, "the rest": 8}, "states_at_the_fermi_level_per_eV_per_atom_of_its_element": {"Ca 3d": 0.36, "Pd 4d": 0.33, "Ga 4s": 0.13, "Ga 4p": 0.45, "Sb 5s": 0.057, "Sb 5p": 0.55}}, "structure": {"cell": {"a": 4.417, "c": 10.987}, "sites": [["Ca", "2g", 0, 0.5, 0.247], ["Pd", "1a", 0, 0, 0], ["Pd", "1b", 0.5, 0.5, 0], ["Pd", "2g", 0, 0.5, 0.6276], ["Ga", "1c", 0.5, 0.5, 0.5], ["Sb", "1d", 0, 0, 0.5], ["Sb", "2g", 0, 0.5, 0.8642]], "relaxed_in": "r²SCAN", "starting_structure": "a calculated one from the Alexandria database"}, "ground_state": {"method": "r²SCAN", "program": "our DFT code", "energy_above_hull_meV_per_atom": 55, "magnetic_order": "none"}, "notes_on_the_results": {"notes": ["Part of Ga 4p lies far down, among the s bands, which pull its lower mark down to −8.2 eV, so that isn't given as a value.", "Within 1.5 eV of the Fermi level the density of states, per eV and atom and averaged over about 0.1 eV, is highest (0.61) at −0.75 eV. Within 1.5 eV of the Fermi level it is lowest (0.29) at +1.05 eV."]}, "run_times": {"this_property": ["Our DFT code, r²SCAN single point with density of states, 2 runs (10 atoms, 256 k-points, 1,350-point k-mesh for the density of states): 38 to 42 s each on 16 vCPUs.", "Of these, the runs added for the analysis of the shells (methods run: r²SCAN) used 10 vCPU-minutes.", "Of these, the runs added for the analysis of the Fermi level (methods run: r²SCAN) used 11 vCPU-minutes.", "A calculation may also rest on runs that weren't added for it."]}}